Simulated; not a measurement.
{"formula": "Y4N2Te2S", "space_group": "C2/m", "property": "relaxed structure and formation energy", "method": {"name": "r²SCAN", "program": "dft", "known_error": "On compounds other than oxides and halides in our tests, it missed measured formation enthalpies by 0.06 eV per atom and volumes by 1.6% on average. Its competing phases and elements may have used any of our builds. Put on one zero, their energies agreed within 0.13 meV per atom in nine of ten, but about one magnetic run in fifty ended in another state."}, "notes": ["A learned potential took the relaxation's first steps, and DFT finished it. No distortion of lower symmetry was looked for, except any that an order of spins or orbitals brings, so the crystal may be unstable against one.", "The values with spin–orbit coupling rest on a further run, with no atom moved. All the others leave it out.", "The hull is built from a list of measured and predicted phases of these elements, in the same method. Most of those were relaxed by a learned potential and then loosely by DFT, which in a few left the potential's cell as it was.", "In our tests the cohesive energies of 22 transition metals missed by 0.4 eV per atom on average, and a compound carries its elements' errors in proportion.", "A label such as Y1 counts that element's sites, in the structure's order.", "Our list of phases has no other structure of this formula, so none was compared."], "caution": "Some of these results are doubtful; see the notes after them.", "values": {"formation_energy_eV_per_atom": -1.959, "energy_above_hull_meV_per_atom": 2, "cohesive_energy_eV_per_atom": 5.69, "band_gap_eV": 1.17, "gap_is_direct": false, "least_direct_gap_eV": 1.36, "density_g_per_cm3": 5.1, "volume_Å3_per_atom": 24.28, "magnetic_order": "none", "formation_energy_with_spin_orbit_eV_per_atom": -1.955, "band_gap_with_spin_orbit_eV": 1.12, "least_direct_gap_with_spin_orbit_eV": 1.31, "dimensions_of_bonding": 3, "is_polar": false, "nearest_neighbours_Å": {"Y–N": 2.14, "Y–S": 2.85, "Y–Te": 3.04}, "neighbours": {"Y1": "3 N (1 at 2.23 and 2 at 2.35 Å), 1 S at 2.95 Å and 2 Te at 3.20 Å", "Y2": "1 N at 2.14 Å, 2 S at 2.85 Å and 3 Te (2 at 3.04 and 1 at 3.30 Å) [YNS₂Te₃ octahedron, uneven bonds, angles 83 to 103°]", "N": "4 Y (1 at 2.14, 1 at 2.23 and 2 at 2.35 Å)", "Te": "5 Y (2 at 3.04, 2 at 3.20 and 1 at 3.30 Å)", "S": "6 Y (4 at 2.85 and 2 at 2.95 Å)"}, "shortest_distances_of_other_pairs_Å": {"Y–Y": 3.38}, "lowest_mixture_of_other_formulas": [{"formula": "Y4N2Te3", "space_group": "P2_1/c", "share_of_atoms": 0.667, "formation_energy_eV_per_atom": -1.822, "structure_is_by_analogy": true}, {"formula": "Y4N2S3", "space_group": "C2/m", "share_of_atoms": 0.333, "formation_energy_eV_per_atom": -2.239, "structure_is_from": "the Materials Project"}], "energy_above_that_mixture_meV_per_atom": 2}, "structure": {"cell": {"a": 13.88, "b": 4.023, "c": 10.491, "beta": 131.75}, "sites": [["Y", "4i", 0.2406, 0, 0.3623], ["Y", "4i", 0.4493, 0, 0.1405], ["N", "4i", 0.3482, 0, 0.6412], ["Te", "4i", 0.1548, 0, 0.7596], ["S", "2a", 0, 0, 0]], "relaxed_in": "r²SCAN", "before_relaxation": {"source": "a calculated one, made by putting other elements into a structure from the Materials Project or the Crystallography Open Database and relaxing it with the learned potential PET-OMat", "space_group": "C2/m", "cell": {"a": 13.904, "b": 4.03, "c": 10.461, "beta": 131.61}, "sites": [["Y", "4i", 0.2393, 0, 0.361], ["Y", "4i", 0.4491, 0, 0.1402], ["N", "4i", 0.3481, 0, 0.6411], ["Te", "4i", 0.1547, 0, 0.7592], ["S", "2a", 0, 0, 0]]}}, "notes_on_the_results": {"notes": ["Through its 3 N, 2 Te and 1 S, Y1 shares edges with 9 Y, and corners with 4 Y (Y–N/S/Te–Y 131 to 180°). Through its 1 N, 3 Te and 2 S, Y2 shares edges with 10 Y, and corners with 5 Y (Y–N/S/Te–Y 131 to 180°).", "The formation energy is relative to hcp Y (ferromagnetic in r²SCAN, unlike the real metal; the moments lower that metal by about 40 meV per Y atom), N₂ molecules, trigonal Te and orthorhombic S₈.", "No moments survive from a start with parallel spins.", "The band gap is indirect, from the zone-boundary point k = (0, 0, 0.5) to a point near k = (0.6, 0, −0.8). At their nearest, the two edges' k-points lie 0.27 Å⁻¹ apart. The least direct gap lies at a point near k = (0.33, 0, −0.67). Here k is in the reciprocal axes of the conventional cell.", "Without spin–orbit coupling, a narrow gap in r²SCAN of a compound of Sb, Te, Hg or Tl can be too wide as well as too narrow."]}, "run_times": {"relaxation_and_ground_state": ["The learned potential PET-MAD, first guess at the structure, which DFT may not use (9 atoms): 18 s on 4 vCPUs (Intel Xeon).", "r²SCAN single point, 3 runs (9 atoms): from 7 s (30 k-points) to 18 s (180 k-points) on 4 vCPUs (AMD EPYC), summing to 40 s.", "r²SCAN relaxation (9 atoms, 48 k-points, 6 steps): 19 s on 4 vCPUs (AMD EPYC).", "r²SCAN single point with band energies (9 atoms, 48 k-points, bands at 108 k-points): 8 s on 16 vCPUs (AMD EPYC).", "r²SCAN single point with band energies, 2 runs (9 atoms, 48 k-points): 9 s (bands at 11 k-points) and 11 s (bands at 28 k-points) on 4 vCPUs (AMD EPYC).", "r²SCAN+SOC single point with band energies (9 atoms, 30 k-points, bands at 13 k-points): 9 s on 16 vCPUs (AMD EPYC).", "Together these used 11 vCPU-minutes."]}}